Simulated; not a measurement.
{"title": "The residual resistivity of RhAl (CsCl type) with Si on sites of Al, 6.1 for each 100 of all its sites, which is 12% of its Al sites", "composition, at.%": {"Rh": 50.0, "Al": 43.9, "Si": 6.1}, "the perfect crystal": "RhAl (CsCl type), Pm-3m (221)", "series": ["The residual resistivity of RhAl (CsCl type) with Si on sites of Al", "The residual resistivity of RhAl (CsCl type) with defects, about 6 for each 100 of all the crystal's sites", "The residual resistivity of aluminides with Si on sites of Al, about 6 for each 100 of all the crystal's sites"], "method": "The Kubo–Greenwood formula, summed by our own script on the levels and velocities of plane-wave PAW DFT in VASP 6.6.1, in r²SCAN, PBEsol and LDA, all on structures that PBEsol relaxed at 400 eV on 2×2×2 k-points. Each method has one self-consistent run on each cell, on 8 other inequivalent k-points, at 400 eV, with a Gaussian smearing of 0.1 eV and the PBE PAW datasets Al, Si and Rh. The runs have no spin, and no moments were tried. A periodic cell conducts perfectly by itself, so each one's conductivity, as a mean over directions, was summed with an added scattering rate η of 0.1 to 0.5 eV (a Lorentzian's half width), and fitted to 1/(ρ + aη) + cη. The result is the cells' mean ρ, and the extrapolation is our own. The atoms are at rest, so it leaves out phonons, as well as grain boundaries, surfaces, spin–orbit coupling and localisation beyond the cell.", "structures found by": "Three supercells of different shapes each had 106 Rh and 106 Al sites. In each, 13 random Al atoms were replaced by Si. Each cell was shaken and relaxed on the learned potential PET-MAD, and PBEsol then relaxed its atoms and its cell. The disorder is frozen in, and wasn't annealed. We didn't calculate whether the crystal would hold so much, or would hold it in this form, so a real film may instead have other defects, clusters or a second phase.", "our tests": "We compared about 680 of our results with about 3 defects for each 100 sites, in PBEsol, with the dilute limit by another method and program, which they needn't match exactly. In hosts with ample carriers, about 530 defects with no spin gave a median of 0.99 times that limit, with four fifths between 0.78 and 1.22 times, and all between 0.3 and 2.5. Another 70 weak scatterers, whose limit is under 5 µΩ·cm, gave 0.8 to 2.3 times, and 34 that were run with spin 0.2 to 1.9. In semimetals and other hosts with few carriers, 46 gave 0.1 to 3.3 times. That leaves out the cases that we call unresolved and ten whose guests lay in another place, and no larger amount was compared. The functionals share these errors, so their spread is no bound on them.", "lab check": "This method narrowly passed its lab check on crystals. r²SCAN (or PBEsol, for three with moments) was off by a factor of 1.32 on average, where our limit for passing is 1.35, against the measured residual resistivities of 21 crystals with 2 to 26% of vacancies or solutes. It gave 0.6 to 1.3 times the measured value, but 3.5 times for one nitride whose perfect crystal is unstable. It put in the right order all ten pairs that differ only in amount, and whose measured values differ by over 20%. None had interstitials or exchanged atoms, and none was of NiAl, TiN, Ru, Mo, Rh or Ir.", "doubts": ["Some of these results are doubtful; see the notes after them."], "results": {"r²SCAN": {"the residual resistivity, in µΩ·cm": 9.5, "the same from each cell alone, µΩ·cm": [8.4, 9.3, 10.7], "the same from η of 0.2 to 0.6 eV, µΩ·cm": 12.4, "the same for the perfect crystal, which should give zero, µΩ·cm": 0.7, "states at the Fermi level, per eV and atom": 0.43, "the perfect crystal's states there": 0.23}, "PBEsol": {"the residual resistivity, in µΩ·cm": 9.4, "the same from each cell alone, µΩ·cm": [8.7, 9.1, 10.5], "the same from η of 0.2 to 0.6 eV, µΩ·cm": 12.5, "the same for the perfect crystal, which should give zero, µΩ·cm": 0.7, "states at the Fermi level, per eV and atom": 0.48, "the perfect crystal's states there": 0.25}, "LDA": {"the residual resistivity, in µΩ·cm": 9.6, "the same from each cell alone, µΩ·cm": [9.0, 9.2, 10.5], "the same from η of 0.2 to 0.6 eV, µΩ·cm": 12.5, "the same for the perfect crystal, which should give zero, µΩ·cm": 0.7, "states at the Fermi level, per eV and atom": 0.49, "the perfect crystal's states there": 0.25}}, "the methods' range, as % of their mean": 2, "the resistivity over the number of defects for each 100 of all the sites, µΩ·cm": {"r²SCAN": 1.5, "PBEsol": 1.5, "LDA": 1.6}, "the relaxed cells, in PBEsol": {"density, g/cm³": 8.25, "the perfect crystal's density, g/cm³": 8.22, "swelling over the perfect crystal with as many sites, % by volume (unsure by 0.5 points or more)": -0.2, "the largest principal strain of any cell against the perfect crystal, at equal volumes, % (unsure by up to 2 points)": 0.4, "rms move of the atoms from their sites, Å": 0.04, "shortest and typical distance from an atom of the first element to the nearest of the second, Å": {"Si–Si": [3.0, 3.42], "Si–Al": [2.94, 2.96], "Si–Rh": [2.48, 2.5], "Al–Al": [2.92, 2.95], "Al–Rh": [2.52, 2.56], "Rh–Rh": [2.77, 2.93]}}, "the first cell": {"vectors, Å": [[-0.002, -11.879, 5.935], [2.979, -5.944, -11.879], [14.839, 2.967, 2.958]], "atoms, Å": [["Al", 4.48, -10.38, -7.43], ["Al", 4.49, -16.31, -4.46], ["Al", 4.43, -13.37, -4.44], ["Al", 4.46, -13.37, -1.49], ["Al", 4.46, -10.4, -4.46], ["Al", 4.46, -10.4, -1.49], ["Al", 4.48, -10.41, 1.49], ["Al", 4.45, -10.4, 4.45], ["Al", 4.46, -7.42, -7.4], ["Al", 4.46, -7.43, -4.46], ["Al", 4.46, -7.42, -1.51], ["Al", 4.45, -7.43, 4.44], ["Al", 4.47, -4.45, -7.43], ["Al", 4.43, -4.45, -4.46], ["Al", 4.46, -4.45, -1.51], ["Al", 7.43, -10.41, -7.41], ["Al", 4.43, -13.37, 1.48], ["Al", 4.45, -1.49, -1.5], ["Al", 4.48, -1.46, 1.48], ["Al", 7.42, -16.36, -4.48], ["Al", 7.43, -13.37, -1.49], ["Al", 7.43, -10.39, -4.46], ["Al", 7.39, -10.4, -1.49], ["Al", 7.43, -10.37, 1.48], ["Al", 7.39, -10.42, 4.44], ["Al", 7.43, -7.43, -7.43], ["Al", 7.43, -7.46, -4.46], ["Al", 7.42, -7.42, -1.49], ["Al", 7.45, -7.43, 1.45], ["Al", 10.42, -13.37, -4.44], ["Al", 7.42, -4.46, -7.46], ["Al", 7.42, -4.46, -1.46], ["Al", 7.44, -4.46, 1.48], ["Al", 10.38, -10.39, -7.44], ["Al", 7.4, -1.5, -1.47], ["Al", 7.43, -1.48, 1.47], ["Al", 10.39, -7.43, -7.43], ["Al", 7.42, -10.4, 7.4], ["Al", 10.38, -13.4, -1.49], ["Al", 10.39, -10.4, -4.49], ["Al", 10.38, -10.4, 1.48], ["Al", 10.39, -7.43, -4.46], ["Al", 10.39, -7.4, -1.5], ["Al", 10.39, -7.43, 1.48], ["Al", 10.41, -7.4, 4.44], ["Al", 13.36, -13.37, -4.46], ["Al", 10.38, -4.45, -7.43], ["Al", 10.42, -4.45, -4.46], ["Al", 10.38, -4.48, -1.5], ["Al", 10.39, -4.46, 1.48], ["Al", 10.38, -4.46, 4.44], ["Al", 10.41, -1.48, -4.49], ["Al", 10.39, -1.48, 1.5], ["Al", 13.37, -7.43, -7.44], ["Al", 10.39, 1.49, 1.5], ["Al", 13.33, -13.37, -1.5], ["Al", 13.36, -10.41, -4.46], ["Al", 13.39, -10.4, -1.5], ["Al", 13.35, -10.4, 1.47], ["Al", 13.38, -10.4, 4.44], ["Al", 13.36, -7.44, -4.46], ["Al", 13.36, -7.43, -1.49], ["Al", 13.35, -7.44, 1.48], ["Al", 13.34, -7.43, 4.45], ["Al", 13.36, -7.43, 7.38], ["Al", 13.37, -4.46, -7.43], ["Al", 13.37, -4.45, -4.47], ["Al", 13.36, -4.46, -1.49], ["Al", 13.36, -4.46, 1.47], ["Al", 13.36, -4.46, 4.45], ["Al", 16.31, -10.41, -4.47], ["Al", 13.35, -1.48, -4.47], ["Al", 13.38, -1.48, -1.49], ["Al", 13.36, -1.48, 1.47], ["Al", 13.36, -1.49, 4.45], ["Al", 13.36, 1.49, 1.47], ["Al", 16.31, -4.48, -7.44], ["Al", 16.33, -10.38, -1.5], ["Al", 16.33, -10.4, 1.47], ["Al", 1.49, -13.39, 1.48], ["Al", 16.34, -7.43, -4.47], ["Al", 16.33, -7.43, -1.5], ["Al", 1.49, -10.39, -1.51], ["Al", 1.49, -10.41, 4.48], ["Al", 16.33, -4.46, -4.47], ["Al", 16.33, -4.46, -1.5], ["Al", 1.5, -7.43, -1.48], ["Al", 1.47, -7.4, 1.46], ["Al", 16.33, -1.5, -4.45], ["Al", 1.49, -4.46, -4.45], ["Al", 1.5, -4.46, -1.48], ["Al", 1.47, -4.48, 1.48], ["Al", 1.49, -1.48, -1.51], ["Si", 4.45, -7.46, 1.48], ["Si", 4.45, -4.42, 1.49], ["Si", 7.43, -13.36, -4.46], ["Si", 7.41, -7.42, 4.45], ["Si", 7.42, -4.49, -4.46], ["Si", 7.43, -13.32, 1.47], ["Si", 10.39, -10.4, -1.5], ["Si", 10.38, -10.36, 4.44], ["Si", 10.38, -1.53, -1.5], ["Si", 16.33, -13.37, -1.5], ["Si", 1.49, -10.4, 1.48], ["Si", 4.46, -13.37, -7.42], ["Si", 4.46, -7.43, -10.4], ["Rh", 3.02, -11.92, -8.87], ["Rh", 2.98, -5.94, -11.83], ["Rh", 2.98, -14.86, -5.95], ["Rh", 2.95, -14.89, -3.01], ["Rh", 3.02, -11.92, -5.98], ["Rh", 2.98, -11.89, -2.97], ["Rh", 2.95, -11.85, 0.02], ["Rh", 2.95, -11.84, 2.94], ["Rh", 3.02, -8.88, -8.94], ["Rh", 2.98, -8.92, -5.95], ["Rh", 2.98, -8.91, -2.96], ["Rh", 2.98, -8.91, 0.06], ["Rh", 2.95, -8.88, 2.95], ["Rh", 2.98, -5.94, -8.96], ["Rh", 2.98, -5.94, -5.95], ["Rh", 2.97, -5.94, -2.96], ["Rh", 3.04, -5.94, 0.06], ["Rh", 3.01, -5.96, 2.94], ["Rh", 2.98, -2.97, -5.95], ["Rh", 2.98, -2.97, -2.96], ["Rh", 2.97, -2.97, 0.04], ["Rh", 2.94, -0.03, 0.02], ["Rh", 5.95, -14.8, -5.96], ["Rh", 5.97, -14.83, -3.0], ["Rh", 5.95, -11.94, -5.95], ["Rh", 5.98, -11.91, -3.01], ["Rh", 5.97, -11.91, 0.02], ["Rh", 5.97, -11.91, 2.93], ["Rh", 5.95, -8.92, -8.96], ["Rh", 5.95, -8.92, -5.95], ["Rh", 5.94, -8.91, -2.97], ["Rh", 5.91, -8.88, 0.02], ["Rh", 5.94, -8.85, 2.97], ["Rh", 5.93, -8.86, 5.92], ["Rh", 5.91, -5.98, -8.94], ["Rh", 5.97, -5.91, -5.93], ["Rh", 5.97, -5.91, -2.99], ["Rh", 5.88, -5.94, 0.06], ["Rh", 5.9, -5.96, 2.93], ["Rh", 5.99, -2.97, -5.89], ["Rh", 6.01, -2.97, -3.03], ["Rh", 5.91, -3.0, 0.01], ["Rh", 5.9, -3.01, 2.94], ["Rh", 5.94, 0.01, -0.01], ["Rh", 8.88, -14.82, -3.02], ["Rh", 8.91, -11.94, -5.95], ["Rh", 8.91, -11.88, -2.97], ["Rh", 8.91, -11.88, -0.01], ["Rh", 8.93, -11.91, 2.98], ["Rh", 8.91, -8.92, -5.95], ["Rh", 8.94, -8.95, -2.95], ["Rh", 8.93, -8.95, -0.03], ["Rh", 8.9, -8.92, 3.01], ["Rh", 8.89, -8.92, 5.88], ["Rh", 8.91, -5.94, -8.91], ["Rh", 8.88, -5.91, -5.92], ["Rh", 8.88, -5.91, -3.0], ["Rh", 8.9, -5.94, -0.01], ["Rh", 8.85, -5.98, 2.99], ["Rh", 8.85, -2.97, -5.88], ["Rh", 8.88, -2.94, -3.0], ["Rh", 8.93, -2.94, -0.04], ["Rh", 8.9, -2.98, 2.95], ["Rh", 8.97, 0.01, -0.08], ["Rh", 11.88, -14.86, -2.99], ["Rh", 11.84, -11.92, -5.97], ["Rh", 11.85, -11.85, -2.96], ["Rh", 11.84, -11.85, -0.03], ["Rh", 11.81, -11.88, 3.01], ["Rh", 11.88, -8.92, -5.95], ["Rh", 11.85, -8.94, -2.95], ["Rh", 11.85, -8.94, -0.03], ["Rh", 11.85, -8.95, 2.98], ["Rh", 11.84, -8.95, 5.91], ["Rh", 11.88, -5.94, -8.93], ["Rh", 11.88, -5.94, -5.95], ["Rh", 11.88, -5.94, -2.98], ["Rh", 11.87, -5.94, 0.0], ["Rh", 11.88, -5.95, 2.96], ["Rh", 11.87, -5.95, 5.94], ["Rh", 11.88, -2.97, -5.94], ["Rh", 11.84, -2.94, -2.95], ["Rh", 11.85, -2.94, -0.04], ["Rh", 11.88, -2.97, 2.95], ["Rh", 11.82, 0.0, -0.06], ["Rh", 11.88, 0.0, 2.95], ["Rh", 14.88, -14.83, -2.97], ["Rh", 14.88, -11.92, -2.96], ["Rh", 14.86, -11.91, -0.04], ["Rh", 14.83, -11.88, 2.94], ["Rh", 14.86, -8.92, -5.95], ["Rh", 14.85, -8.92, -2.98], ["Rh", 14.84, -8.92, 0.0], ["Rh", 14.86, -8.89, 2.98], ["Rh", 14.86, -8.88, 5.9], ["Rh", 14.85, -5.95, -5.95], ["Rh", 14.84, -5.95, -2.98], ["Rh", 14.84, -5.94, 0.0], ["Rh", 14.88, -5.98, 2.99], ["Rh", 14.91, -5.94, 5.94], ["Rh", 14.88, -2.95, -5.98], ["Rh", 14.83, -2.98, -2.99], ["Rh", 14.84, -2.97, -0.01], ["Rh", 14.84, -2.97, 2.96], ["Rh", 14.83, 0.0, 0.0], ["Rh", 14.88, 0.04, 2.98]]}, "notes_on_the_results": {"doubts": ["In r²SCAN, PBEsol and LDA a higher range of η moves the value by over 20%."]}, "run_times": ["relaxations with the learned potential PET-MAD, and not DFT, 4 runs (212 atoms): 19 to 36 s each on 4 vCPUs (AMD EPYC).", "PBEsol relaxation, in VASP, 4 runs (212 atoms): 643 to 1,315 s each on 32 vCPUs (AMD EPYC, Intel Xeon).", "r²SCAN single point with optical matrix elements, in VASP, 6 runs (212 atoms): 1,139 to 2,874 s each on 32 vCPUs (AMD EPYC, Intel Xeon).", "PBEsol single point with optical matrix elements, in VASP, 6 runs (212 atoms): 793 to 2,042 s each on 32 vCPUs (AMD EPYC, Intel Xeon).", "LDA single point with optical matrix elements, in VASP, 6 runs (212 atoms): 850 to 1,617 s each on 32 vCPUs (AMD EPYC, Intel Xeon)."]}